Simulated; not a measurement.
{"material": "Fm-3m NdSb(100) on P4/mmm TiAl(110)", "family": "joints between two conductors", "design": {"substrate": "TiAl", "film": "NdSb", "fit": 1}, "method": "One abrupt interface between two stoichiometric slabs in vacuum, at 0 K, with the film strained to the substrate. Indices are on the axes of each space group's standard setting. Each crystal was relaxed beforehand in r²SCAN+rVV10 in VASP. The learned potential PET-MAD ranked its faces and endings, and with D3 chose the arrangement, and but for magnetic metals and some other magnets set the film's thinning and inner displacements and each slab's far face, which DFT holds as they are. r²SCAN+rVV10 in our DFT code (PAW, 480 eV, dipole correction) relaxed up to 6 Å on each side of the interface, and the same atoms of each slab alone, for up to three pairs of endings. The values are those of the pair with the highest work of separation less the cost of its two cuts, which is the potential's less what the bare slabs gain in DFT.", "check_against_measurements": {"summary": "The works were compared with published values for 30 pairs. The 6 pairs of solid elements, whose values rest on estimated surface energies, were 0.27 J/m² off (root mean square), but the 24 of a metal on a carbide, nitride or boride, mostly measured as liquid drops and then raised by 28% (the median by which the solid metals' calculated surface energies exceed their liquids' measured surface tensions), were 1.3 J/m² too high on average, and their differences hardly beat predicting none (1.15 against 1.26 J/m²). The work functions of 41 faces, nearly all of elements, were 0.31 eV off, and 0.11 eV too low on average. Works between other compounds, and the distance, are unchecked. About a fifth of the library was added after this comparison: most of its magnets, ordered alloys and semimetals, every crystal of over 24 atoms, and those with Pr, Nd or a noble gas.", "properties": {"work of separation": {"bar": "missed, with an error in a change of 1.18 J/m², against a bar of 0.45 and 1.44 for predicting no change", "least_change_taken_as_resolved": "1.45 J/m²"}, "contact potential": {"bar": "missed, with an error in a change of 0.41 eV, against a bar of 0.30 and 0.82 for predicting no change", "least_change_taken_as_resolved": "0.45 eV"}}}, "warnings": ["The 4f electrons of Nd are held in the core, as for a trivalent atom, by pslibrary's PAW files with an added f projector that was set by agreement with VASP.", "Nothing tests how far the two crystals would react in time, or whether this interface could be grown. Other faces, endings or oxygen contents can give very different values."], "caution": "Some of these results are doubtful; see the notes after them.", "substrate": {"formula": "TiAl", "space_group": "P4/mmm", "lattice_lengths_A": [2.806, 2.806, 4.061], "face": "(110)", "cells_in_the_ending": 1, "outer_planes_before_relaxing": "TiAl, TiAl at 2.0 Å", "on_the_relaxed_bare_face": "each element's outermost atom lies at a depth of 0.0 Å for Al and 0.0 Å for Ti", "bare_work_function_eV": 4.2}, "film": {"formula": "NdSb", "space_group": "Fm-3m", "lattice_lengths_A": [6.386, 6.386, 6.386], "face": "(100)", "cells_in_the_ending": 1, "outer_planes_before_relaxing": "NdSb, NdSb at 3.2 Å", "on_the_relaxed_bare_face": "each element's outermost atom lies at a depth of 0.0 Å for Sb and 0.2 Å for Nd", "note": "The lattice lengths are the unstrained crystal's, and the bare levels the strained film's.", "bare_work_function_eV": 3.97}, "fit": "4 cells of NdSb(100) on 5 of TiAl(110), with [01-1] along [2-21], in 80.6 Å² and 92 atoms; the film is strained by +0.5% and −1.8% in the plane and +0.3% along its normal", "values": {"work_of_separation_J_per_m2": 1.53, "shortest_distance_across_A": 2.74, "contact_potential_eV": -0.23}, "standard_errors": {}, "definitions": {"work_of_separation_J_per_m2": "The energy to part the interface into two relaxed slabs, with the film still strained.", "shortest_distance_across_A": "The shortest distance between an atom of the substrate and one of the film.", "contact_potential_eV": "The film's work function less the substrate's, on the bare faces that join."}, "search": ["the learned potential PET-MAD, with D3's dispersion, relaxed 32 placings, and has a work of separation of 1.67 J/m² for this one", "TiAl ends, before relaxing and in one cell of its face, in TiAl, TiAl at 2.0 Å", "NdSb ends, before relaxing and in one cell of its face, in NdSb, NdSb at 3.2 Å", "TiAl's (110) is (100) on the fcc-like axes that are often used for it", "the potential has no spin, and was given La in place of Nd"], "other_endings": [], "bonding": "shortest distance across 2.74 Å (Sb–Al, the film's atom first); contacts within 1.17 times their covalent radii and 0.7 Å of both atoms' shortest: Sb–Al 1.2 per nm² at 2.74 Å, Sb–Ti 6.2 per nm² at 2.79–3.06 Å, Nd–Al 5.0 per nm² at 3.25–3.27 Å, Nd–Ti 5.0 per nm² at 3.28–3.30 Å", "structure": {"cell_A": [[-7.937, 4.061, 0.0], [-3.969, -8.123, 0.0], [0.0, 0.0, 35.84]], "symbols": "Ti Al Ti Al Ti Al Ti Al Ti Al Ti Al Ti Al Ti Al Ti Al Ti Al Ti Al Ti Al Ti Al Ti Al Ti Al Ti Al Ti Al Ti Al Ti Al Ti Al Ti Al Ti Al Ti Al Ti Al Ti Al Ti Al Ti Al Ti Al Ti Al Ti Al Nd Sb Nd Sb Nd Sb Nd Sb Nd Sb Nd Sb Nd Sb Nd Sb Nd Sb Nd Sb Nd Sb Nd Sb Nd Sb Nd Sb Nd Sb Nd Sb", "substrate_atoms": 60, "positions_from_the_learned_potential_A": [[-5.96, -4.06, 6.65], [-3.97, -2.03, 6.65], [-7.94, -4.06, 8.62], [-5.95, -2.03, 8.58], [-5.95, -4.06, 10.59], [-7.94, -2.03, 10.58], [-7.94, -4.06, 12.53], [-5.96, -2.04, 12.55], [-5.96, -4.11, 14.52], [-7.91, -2.04, 14.55], [-7.94, -4.06, 16.64], [-5.96, -2.06, 16.44], [-5.96, -0.0, 6.65], [-3.97, 2.03, 6.65], [-7.94, -0.0, 8.62], [-5.95, 2.03, 8.58], [-5.95, -0.0, 10.59], [-7.94, 2.03, 10.58], [-7.93, 0.0, 12.53], [-5.95, 2.04, 12.55], [-5.95, 0.0, 14.51], [-7.9, 2.04, 14.5], [-7.9, 0.07, 16.55], [-5.95, 2.06, 16.44], [-1.99, -4.06, 6.65], [-7.94, 2.03, 6.65], [-3.97, -4.06, 8.62], [-1.98, -2.03, 8.58], [-1.98, -4.06, 10.59], [-3.97, -2.03, 10.58], [-3.97, -4.07, 12.54], [-1.99, -2.03, 12.56], [-9.91, -0.05, 14.49], [-4.01, -2.04, 14.51], [-3.89, -4.03, 16.52], [-1.98, -2.03, 16.17], [-1.99, -0.0, 6.65], [-3.97, -6.09, 6.65], [-3.97, -0.0, 8.62], [-5.95, -6.09, 8.58], [-1.98, -0.0, 10.59], [-3.97, 2.03, 10.58], [-3.98, -0.0, 12.53], [-5.96, -6.09, 12.54], [-2.0, 0.05, 14.49], [-4.0, 2.04, 14.55], [-4.0, -0.08, 16.55], [-6.03, -6.08, 16.47], [-9.93, -4.06, 6.65], [-7.94, -2.03, 6.65], [-7.94, 4.06, 8.62], [-9.92, -2.03, 8.58], [-9.92, -4.06, 10.59], [-3.97, -6.09, 10.58], [-3.96, -8.11, 12.54], [-9.91, -2.04, 12.54], [-9.91, -4.01, 14.53], [-3.97, -6.09, 14.57], [-0.07, -0.03, 16.51], [-9.85, -2.03, 16.46], [-3.98, -6.1, 29.04], [-6.96, 3.04, 29.19], [-6.96, 3.03, 25.87], [-3.99, -6.1, 25.86], [-3.99, -6.09, 22.64], [-6.98, 3.05, 22.61], [-6.92, 3.01, 19.45], [-3.98, -6.1, 18.72], [-7.95, -4.07, 29.04], [-2.99, 1.01, 29.19], [-3.0, 1.0, 25.87], [-7.96, -4.07, 25.86], [-7.96, -4.06, 22.66], [-2.99, 1.01, 22.62], [-2.98, 1.08, 19.47], [-7.96, -4.06, 19.46], [-2.0, -2.04, 29.04], [-8.95, -1.02, 29.19], [-8.95, -1.03, 25.87], [-2.01, -2.04, 25.86], [-2.01, -2.03, 22.62], [-8.96, -1.0, 22.62], [-8.96, -1.06, 19.47], [-2.02, -2.03, 18.83], [-5.97, -0.01, 29.04], [-4.98, -3.05, 29.19], [-4.98, -3.06, 25.87], [-5.98, -0.01, 25.86], [-5.97, -0.0, 22.6], [-4.97, -3.05, 22.61], [-5.03, -3.02, 19.44], [-5.97, 0.0, 18.91]], "relaxed_positions_A": [[-5.96, -4.06, 6.65], [-3.97, -2.03, 6.65], [-7.94, -4.06, 8.62], [-5.95, -2.03, 8.58], [-5.95, -4.06, 10.59], [-7.94, -2.03, 10.58], [-7.94, -4.06, 12.52], [-5.95, -2.04, 12.57], [-5.96, -4.11, 14.51], [-7.9, -2.04, 14.56], [-7.94, -4.06, 16.63], [-5.94, -2.1, 16.42], [-5.96, -0.0, 6.65], [-3.97, 2.03, 6.65], [-7.94, -0.0, 8.62], [-5.95, 2.03, 8.58], [-5.95, -0.0, 10.59], [-7.94, 2.03, 10.58], [-7.93, -0.0, 12.53], [-5.96, 2.04, 12.57], [-5.95, -0.0, 14.52], [-7.92, 2.05, 14.54], [-7.85, 0.03, 16.55], [-5.97, 2.1, 16.43], [-1.99, -4.06, 6.65], [-7.94, 2.03, 6.65], [-3.97, -4.06, 8.62], [-1.98, -2.03, 8.58], [-1.98, -4.06, 10.59], [-3.97, -2.03, 10.58], [-3.97, -4.09, 12.53], [-1.98, -2.03, 12.58], [-9.9, -0.04, 14.51], [-3.99, -2.05, 14.54], [-3.9, -4.1, 16.52], [-1.98, -2.03, 16.32], [-1.99, -0.0, 6.65], [-3.97, -6.09, 6.65], [-3.97, -0.0, 8.62], [-5.95, -6.09, 8.58], [-1.98, -0.0, 10.59], [-3.97, 2.03, 10.58], [-3.97, 0.0, 12.53], [-5.96, -6.09, 12.55], [-2.0, 0.04, 14.51], [-4.0, 2.04, 14.56], [-4.06, -0.04, 16.56], [-6.05, -6.09, 16.46], [-9.93, -4.06, 6.65], [-7.94, -2.03, 6.65], [-7.94, 4.06, 8.62], [-9.92, -2.03, 8.58], [-9.92, -4.06, 10.59], [-3.97, -6.09, 10.58], [-3.97, -8.1, 12.53], [-9.91, -2.03, 12.55], [-9.92, -4.01, 14.51], [-3.97, -6.09, 14.57], [-0.07, 0.04, 16.52], [-9.83, -2.03, 16.45], [-3.99, -6.09, 28.85], [-6.96, 3.05, 29.0], [-6.97, 3.05, 25.68], [-3.99, -6.09, 25.67], [-3.99, -6.09, 22.49], [-6.98, 3.05, 22.51], [-6.91, 3.01, 19.42], [-3.99, -6.09, 18.84], [-7.95, -4.06, 28.85], [-3.0, 1.02, 29.0], [-3.0, 1.01, 25.68], [-7.96, -4.06, 25.67], [-7.96, -4.06, 22.53], [-2.99, 1.01, 22.52], [-2.99, 1.1, 19.43], [-7.96, -4.06, 19.42], [-2.0, -2.03, 28.85], [-8.95, -1.01, 29.0], [-8.95, -1.02, 25.68], [-2.01, -2.03, 25.67], [-2.01, -2.03, 22.47], [-8.96, -1.0, 22.52], [-8.96, -1.09, 19.43], [-2.01, -2.03, 19.07], [-5.97, 0.01, 28.85], [-4.98, -3.04, 29.0], [-4.98, -3.05, 25.68], [-5.98, 0.0, 25.67], [-5.97, 0.0, 22.48], [-4.97, -3.04, 22.51], [-5.05, -3.01, 19.42], [-5.97, 0.0, 18.95]], "largest_force_eV_per_A": 0.015}, "notes_on_the_results": {"warnings": ["NdSb has few states at its Fermi level, which its faces, strain or doping can therefore move, and it's calculated without spin–orbit coupling."]}, "run_times": ["structure search with the learned potential PET-MAD and D3 (92 atoms): 75 s on 16 vCPUs (Intel Xeon).", "r²SCAN+rVV10 relaxation of a slab in our DFT code, 3 runs (32 to 92 atoms): 51 to 127 s each on 16 vCPUs (Intel Xeon).", "r²SCAN+rVV10 single point of a slab in our DFT code (92 atoms): 225 s on 60 vCPUs (AMD EPYC).", "r²SCAN+rVV10 single point of a slab in our DFT code, 2 runs (32 to 60 atoms): 82 to 280 s each on 16 vCPUs (Intel Xeon)."]}